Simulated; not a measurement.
{"formula": "Y3Mg4Ni4", "space_group": "Immm", "property": "orbital make-up of the electronic states", "method": {"name": "r²SCAN, with Löwdin's projections of the states", "program": "our DFT code", "known_error": "In our tests on 61 crystals, our DFT code and VASP agreed within 0.05 eV on a centre and 1 point on a share nine times in ten, but another choice of orbitals often changes a share by 10 to 60% of itself, and typically moves a centre by 0.1 eV, or by 0.3 for an early metal's d and 0.7 for a metal's p."}, "notes": ["Our DFT code projects the states on free atoms' orbitals, made orthogonal by Löwdin's method, and our own script averages over energy, so counts and shares are approximate.", "A shell's centre is the mean energy of the middle 80% of its filled states, over all its element's atoms, and its marks are the means around their 10% and 90% points. Its count includes its share of the bonds, so a formally empty shell has one too.", "Energies are from the Fermi level, and states are counted down to −12 eV, or −17 for Y 4d. A shell may have gaps between its marks, so its centre is a mean and needn't be a level. Weight in a distant band can pull a mark far out, and the centre too.", "Densities of states are of both spins, and are converged to about 5%, except beside narrow peaks and in dips. Those at the Fermi level are averaged over about 0.1 eV, so beside a steep edge they take in its tail.", "The rest of the states lies in shells that aren't named, such as most elements' outer s, or in no orbital, as between the atoms. Most metals' empty p shells aren't projected on, so their neighbours' counts and shares take in part of that weight.", "The d shell of Y is wide enough to take in part of the neighbours' states, so its weight in the filled states and at the Fermi level can be too high."], "values": {"filled_shells": {"Y 4d": {"electrons_per_atom": 2.4, "centre_eV": -1.99, "lower_mark_eV": -3.8, "upper_mark_eV": -0.3}, "Ni 3d": {"electrons_per_atom": 9.0, "centre_eV": -1.67, "lower_mark_eV": -2.4, "upper_mark_eV": -1.1}}, "states_at_the_fermi_level_per_eV_per_atom": 0.64, "mean_states_per_eV_per_atom_in_ranges_from_the_fermi_level": {"−1.5 to 0 eV": 1.12, "−0.3 to 0 eV": 0.6, "0 to 0.3 eV": 0.61, "0 to 1.5 eV": 0.65}, "shares_at_the_fermi_level_percent": {"Y 4d": 39, "Ni 3d": 22, "the rest": 39}, "states_at_the_fermi_level_per_eV_per_atom_of_its_element": {"Y 4d": 0.92, "Ni 3d": 0.38}}, "structure": {"cell": {"a": 3.891, "b": 7.836, "c": 13.972}, "sites": [["Y", "2a", 0, 0, 0], ["Y", "4j", 0.5, 0, 0.3821], ["Mg", "8l", 0, 0.3095, 0.3291], ["Ni", "4h", 0, 0.1662, 0.5], ["Ni", "4i", 0, 0, 0.2325]], "relaxed_in": "r²SCAN", "starting_structure": "a calculated one from the Alexandria database"}, "ground_state": {"method": "r²SCAN", "program": "our DFT code", "energy_above_hull_meV_per_atom": 85, "magnetic_order": "none"}, "notes_on_the_results": {"notes": ["Within 1.5 eV of the Fermi level the density of states, per eV and atom and averaged over about 0.1 eV, is highest (3.59) at the lower end of that range. Within 1.5 eV of the Fermi level it is lowest (0.44) at −0.50 eV."]}, "run_times": {"this_property": ["Our DFT code, r²SCAN single point with density of states (11 atoms, 10×10×10 k-mesh, 18×18×18 k-mesh for the density of states): 90 s on 16 vCPUs (AMD EPYC)."]}}